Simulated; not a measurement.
{"formula": "CuMg14AlO16", "space_group": "P4/mmm", "property": "Seebeck coefficient against doping and temperature", "of": {"carriers": "holes"}, "method": {"name": "Boltzmann equation at a constant relaxation time, on r²SCAN's bands with spin–orbit coupling", "program": "The DFT code and BoltzTraP2 26.3.1", "known_error": "In our tests on 18 doped crystals with gaps under 1 eV in r²SCAN, it missed 76 measured coefficients by 24 μV/K in the median, and nine in ten by under 100. Our checks add no k-points between the lines that a note describes, so a value can occasionally be off by several times what they show, above all where many bands cross near an edge, as in a supercell."}, "notes": ["But for a few atoms, the crystal's cell is nearly 16 copies of a smaller one. The smaller cell's bands and phonon branches are folded into this one's zone, so a gap may be direct, or a state or mode lie at Γ, only by that folding.", "Each mass is that of one parabolic band with as many holes and the same conductivity or Seebeck coefficient. Those are of the holes alone, and count the undoped crystal's own among them.", "While one sign of carrier conducts, the coefficient depends on how the relaxation time changes with energy, and not on its length. The second set of values has scattering in proportion to the density of states, which in doped crystals missed measurements by more, nearly always falling short, and sometimes had the wrong sign.", "The highest power factor is sought among the dopings of 10¹⁷ to 10²¹ per cm³ that give the coefficient the carriers' own sign, and leave the Fermi level within 0.5 eV of the gap.", "Doping only moves the Fermi level in the static crystal's bands, which is crude at 10²¹ per cm³. Phonon drag and polarons are left out, and whether the crystal can be so doped or so heated isn't calculated.", "The remaining notes are on the crystal's structure and ground state.", "r²SCAN binds monovalent Cu in oxides too weakly against divalent Cu and the metal, by about 0.1 eV for each Cu atom in our test against measurement. So it makes Cu₂O unstable against CuO and Cu, though the real one is stable.", "r²SCAN puts Cu's and Ag's filled d levels too high, so such a compound's gap is typically 0.8 to 1.5 eV too narrow, and can close."], "caution": "Some of these results are doubtful; see the notes after them.", "structure": {"cell": {"a": 8.441, "c": 4.178}, "sites": [["Cu", "1a", 0, 0, 0], ["Mg", "2f", 0, 0.5, 0], ["Mg", "4j", 0.2447, 0.2447, 0], ["Mg", "4m", 0.2453, 0, 0.5], ["Mg", "4o", 0.2479, 0.5, 0.5], ["Al", "1c", 0.5, 0.5, 0], ["O", "1b", 0, 0, 0.5], ["O", "1d", 0.5, 0.5, 0.5], ["O", "2e", 0, 0.5, 0.5], ["O", "4k", 0.2509, 0.2509, 0.5], ["O", "4l", 0.269, 0, 0], ["O", "4n", 0.2717, 0.5, 0]], "relaxed_in": "r²SCAN", "starting_structure": "a calculated one from the Alexandria database"}, "values": {"net_doping_per_cm3": [1e+18, 1e+19, 1e+20, 1e+21], "seebeck_coefficient_microvolt_per_K": {"300 K": [699, 501, 300, 86], "600 K": [727, 530, 330, 120], "900 K": [-5, 528, 347, 138]}, "seebeck_coefficient_with_scattering_by_density_of_states_microvolt_per_K": {"300 K": [742, 544, 343, 122], "600 K": [723, 571, 372, 156], "900 K": [-559, 351, 383, 173]}, "seebeck_coefficient_by_axis_microvolt_per_K": {"a": {"300 K": [653, 454, 257, 91], "600 K": [266, 521, 329, 139], "900 K": [-686, -569, 313, 161]}, "c": {"300 K": [699, 501, 300, 86], "600 K": [728, 530, 330, 120], "900 K": [348, 540, 347, 138]}}, "conductivity_over_relaxation_time_1e18_per_ohm_m_s": {"300 K": [0.0071, 0.071, 0.71, 7.1], "600 K": [0.0071, 0.071, 0.71, 7.0], "900 K": [0.016, 0.071, 0.7, 7.0]}, "conductivity_over_relaxation_time_by_axis_1e18_per_ohm_m_s": {"a": {"300 K": [3.1e-05, 0.00031, 0.0029, 0.021], "600 K": [3.3e-05, 0.00025, 0.0025, 0.024], "900 K": [0.0083, 0.0012, 0.0026, 0.027]}, "c": {"300 K": [0.021, 0.21, 2.1, 21], "600 K": [0.021, 0.21, 2.1, 21], "900 K": [0.032, 0.21, 2.1, 21]}}, "undoped_seebeck_coefficient_microvolt_per_K": {"600 K": -677, "900 K": -469}, "undoped_seebeck_coefficient_with_scattering_by_density_of_states_microvolt_per_K": {"600 K": -792, "900 K": -536}, "undoped_seebeck_coefficient_by_axis_microvolt_per_K": {"a": {"600 K": -846, "900 K": -593}, "c": {"600 K": -423, "900 K": -283}}, "undoped_conductivity_over_relaxation_time_1e18_per_ohm_m_s": {"600 K": 0.00083, "900 K": 0.029}, "undoped_conductivity_over_relaxation_time_by_axis_1e18_per_ohm_m_s": {"a": {"600 K": 0.00075, "900 K": 0.026}, "c": {"600 K": 0.001, "900 K": 0.035}}, "undoped_carriers_of_each_sign_per_cm3": {"600 K": 1e+16, "900 K": 3.6e+17}, "fermi_level_below_the_valence_band_top_eV": {"300 K": [-0.17, -0.11, -0.05, 0.05], "600 K": [-0.36, -0.24, -0.12, 0.04], "900 K": [-0.54, -0.37, -0.19, 0.03]}, "conductivity_mass_in_electron_masses": {"300 K": [4.0, 4.0, 4.0, 4.0], "600 K": [4.0, 4.0, 4.0, 4.0], "900 K": [4.0, 4.0, 4.0, 4.0]}, "seebeck_mass_in_electron_masses": {"300 K": [4.9, 4.9, 4.7, 3.0], "600 K": [3.1, 3.1, 3.0, 2.2], "900 K": [null, 2.3, 2.3, 1.8]}, "highest_power_factor_over_relaxation_time_1e10_W_per_m_K2_s": {"300 K": 8.7, "600 K": 12, "900 K": 15}, "doping_at_that_power_factor_per_cm3": {"300 K": 4e+20, "600 K": 5e+20, "900 K": 6e+20}, "seebeck_coefficient_at_that_power_factor_microvolt_per_K": {"300 K": 186, "600 K": 186, "900 K": 189}, "gap_of_these_bands_eV": 0.97}, "ground_state": {"method": "r²SCAN", "program": "dft", "energy_above_hull_meV_per_atom": 71, "magnetic_order": "none"}, "notes_on_the_results": {"notes": ["The undoped crystal's own electrons and holes change the coefficient by 10 μV/K or more up to 10¹⁹ per cm³ at 900 K, and the second set's often at heavier doping and lower temperature too. Those values, of which some even have their sign reversed, hang on the gap, and on giving electrons and holes the same relaxation time. r²SCAN usually makes a gap too narrow. HSE06 gives these bands a gap of 2.36 eV.", "The bands have a gap of 0.97 eV, against a gap of 0.98 eV without spin–orbit coupling.", "Within 0.3 eV of their top, the valence bands have maxima at R (one valley). Valleys with a barrier of under 15 meV between them count as one. Where two bands cross, the interpolation can make the crossing look like a valley.", "The sums count the calculated bands' states within 1.2 eV of the band edges, with BoltzTraP2's limit on the Fermi function's argument (fd._FD_XMAX) set to 60. For the second set, our script finds the mean squared velocity at each energy in bins of 0.005 meV, on up to eight randomly shifted k-meshes.", "BoltzTraP2 interpolated the bands from 318 k-points that symmetry leaves distinct, and misses further points near the edges by about 1 meV. The crystal's lattice planes lie up to 8.4 Å apart, so each k-point near a band edge was put on a line of 16 across the zone, at right angles to those planes. As a check, the sums were repeated with lines of half as many, with other random shifts. That changes the given tables of Seebeck coefficients and conductivities by 1% or less, with a coefficient's size taken as at least 86 μV/K and at most 500. A Seebeck mass is also null where the coefficient is under 10 μV/K in size.", "The undoped values hang on the gap, and the coefficient above all on the assumption that electrons and holes have the same relaxation time. At 600 K they hold only for a perfect crystal, since a real one's defects can outnumber so few carriers. At 300 K so few carriers cross the gap that they aren't given.", "The values without an axis are for grains of all orientations side by side. It can conduct under 5% as well in the plane of a and b as it does at best, so the coefficient there is of little use, and a few carriers of the other sign can set it.", "The remaining notes are on the crystal's structure and ground state.", "Another structure of this formula, one from the Materials Project in space group Pmmm, lies 16 meV per atom below the crystal."]}, "run_times": {"this_property": ["r²SCAN+SOC single point with band energies, 3 runs (32 atoms, 72 k-points): from 32 s (bands at 87 k-points) to 55 s (bands at 17 k-points) on 16 vCPUs, summing to 2.1 min.", "r²SCAN+SOC single point with band energies, 2 runs (32 atoms, 72 k-points): 3.0 min (bands at 117 k-points) and 8.4 min (bands at 116 k-points) on 16 vCPUs (Intel Xeon).", "BoltzTraP2, band interpolation and Boltzmann transport, 2 runs (32 atoms, 4 bands): 6 s (318 irreducible k-points) and 6 s (185 irreducible k-points) on 4 vCPUs (AMD EPYC).", "BoltzTraP2, band interpolation and search for valleys (32 atoms, 4 bands, 91 irreducible k-points): 1 s on 4 vCPUs (AMD EPYC).", "Together these used 3.6 vCPU-hours."]}}